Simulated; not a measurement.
{"material": "amorphous Hf₀.₈Al₀.₂O₁.₉ on InP", "family": "amorphous insulators on silicon, germanium and other cubic channels", "design": {"channel": "InP", "host": "Hf", "guest": "Al", "share": 0.2, "nitrogen": 0}, "what": "one periodic stack of amorphous Hf₀.₈Al₀.₂O₁.₉ and InP(001), with two interfaces", "formula": "Al10Hf40In48O107P40", "method": "A stack is periodic, with two abrupt interfaces on InP(001), and has no native oxide, interlayer, hydrogen or fixed charge. Both of the channel's faces end in In. The insulator has just enough extra anions to take the electrons of the faces' cut bonds. The insulator was melted and quenched between the faces by the learned potential PET-MAD, with every mass set to 25 u, under restraints that keep the channel whole, its back bonds free of anions, the anions apart and the film unpolarised. Then r²SCAN relaxed it for up to about eight steps at one k-point, with the channel's inner planes held, and lined up the two sides by the potentials at their atoms. The insulator's edges are medians over 6 cells of the glass alone, which PET-MAD quenched and r²SCAN relaxed. They are from PBE0 with 1/ε∞ of exact exchange, in one snapshot of PET-MAD's zero-point and 300 K vibrations. The channel's edges are HSE06's at r²SCAN's lattice, with the valence edge raised as spin–orbit coupling raises r²SCAN's. The code is our DFT code, but for the channel's lattice and spin–orbit shift and the glass's ε∞, which are VASP's.", "check_against_measurements": {"summary": "This method failed its check, against internal photoemission from one group on 12 channels and photoemission from seven groups on silicon. Between channels, a change in the insulator's conduction edge over the channel's valence edge was 0.68 eV off (root mean square), where 0.5 was allowed and predicting no change gives 0.70. A change of insulator was 0.69 eV off for electrons, against 0.64, and 0.87 for holes, against 0.92. Without silica, both were about twice as far off as predicting no change. Against internal photoemission, the conduction edges of insulators other than silica lay 0.5 eV too low on silicon, on average, and 0.5 eV too high on germanium. Barriers for holes were 0.7 eV too high on average, and Al₂O₃'s and HfO₂'s on silicon 0.9 to 2.3 eV too high. Nine of the alloy channels weren't compared, SiGe among them. The channel's gap, which the barrier for electrons subtracts, is unchecked, as are the density, the permittivity and the bonds.", "properties": {}}, "caveats": ["The potential feels no long-range field, and it sets where the ions near the interface end up, and so the interface's dipole. Melting eight pairs again in r²SCAN moved their mean barriers by up to 0.7 eV, and the standard errors leave that out.", "A stack has a gap if r²SCAN gives it over 0.3 eV at its one k-point. The others are averaged in, and the mean is unsound if they are the majority.", "By our own rule, a cell is partly crystallised if its cations' strongest Bragg peak is over half a perfect crystal's. Glassy ones have 0.15 to 0.4 of it, and some lie between.", "The hybrid's gaps of these glasses can miss those of real films by about 2 eV either way. Silica's is 9.9 eV against a measured 8.9 (Afanas'ev and Stesmans, 2000)."], "this_stack": {"electron_barrier_ev": 2.569, "hole_barrier_ev": 2.492, "r2scan_gap_at_one_k_point_ev": 1.695}, "mean_of_all_stacks": {"electron_barrier_ev": 2.784, "hole_barrier_ev": 2.277, "percent_with_a_gap": 100.0}, "partly_crystallised": false, "strongest_bragg_peak_of_the_cations": 0.246, "mean_atom_of_the_channel_faces": {"bonds_to_insulator_anions": 2.5, "bonds_to_insulator_cations": 0.375, "bonds_along_the_face": 0.0, "share_with_under_four_bonds": 0.0}, "largest_force_left_ev_angstrom": 0.068, "quench_ps": 13.8, "structure_from_learned_potential": {"lattice_angstrom": [[11.81, 0.0, 0.0], [0.0, 11.81, 0.0], [0.0, 0.0, 32.564]], "sites_fractional": [["In", 0.9907, 0.9813, 0.4512], ["In", 0.2347, 0.2228, 0.4418], ["In", 0.0288, 0.522, 0.4562], ["In", 0.2658, 0.7403, 0.4702], ["In", 0.5038, 0.9987, 0.4603], ["In", 0.7312, 0.2554, 0.4436], ["In", 0.5178, 0.5141, 0.4435], ["In", 0.7666, 0.7483, 0.463], ["P", 0.1235, 0.378, 0.4082], ["P", 0.383, 0.1112, 0.4062], ["P", 0.1304, 0.8549, 0.4135], ["P", 0.3716, 0.6353, 0.4102], ["P", 0.624, 0.3813, 0.3971], ["P", 0.8747, 0.1261, 0.4093], ["P", 0.6307, 0.8681, 0.4158], ["P", 0.8874, 0.6319, 0.4113], ["In", 0.9977, 0.2497, 0.3626], ["In", 0.2442, 0.9895, 0.365], ["In", 0.0043, 0.7522, 0.3629], ["In", 0.2535, 0.5035, 0.3636], ["In", 0.4952, 0.2444, 0.3607], ["In", 0.7466, 0.9968, 0.3653], ["In", 0.5028, 0.7548, 0.3649], ["In", 0.7618, 0.511, 0.3621], ["P", 0.125, 0.125, 0.3173], ["P", 0.375, 0.375, 0.3173], ["P", 0.125, 0.625, 0.3173], ["P", 0.375, 0.875, 0.3173], ["P", 0.625, 0.125, 0.3173], ["P", 0.875, 0.375, 0.3173], ["P", 0.625, 0.625, 0.3173], ["P", 0.875, 0.875, 0.3173], ["In", 0.0, 0.0, 0.272], ["In", 0.25, 0.25, 0.272], ["In", 0.0, 0.5, 0.272], ["In", 0.25, 0.75, 0.272], ["In", 0.5, 0.0, 0.272], ["In", 0.75, 0.25, 0.272], ["In", 0.5, 0.5, 0.272], ["In", 0.75, 0.75, 0.272], ["P", 0.125, 0.375, 0.2267], ["P", 0.375, 0.125, 0.2267], ["P", 0.125, 0.875, 0.2267], ["P", 0.375, 0.625, 0.2267], ["P", 0.625, 0.375, 0.2267], ["P", 0.875, 0.125, 0.2267], ["P", 0.625, 0.875, 0.2267], ["P", 0.875, 0.625, 0.2267], ["In", 0.0, 0.25, 0.1813], ["In", 0.25, 0.0, 0.1813], ["In", 0.0, 0.75, 0.1813], ["In", 0.25, 0.5, 0.1813], ["In", 0.5, 0.25, 0.1813], ["In", 0.75, 0.0, 0.1813], ["In", 0.5, 0.75, 0.1813], ["In", 0.75, 0.5, 0.1813], ["P", 0.125, 0.125, 0.136], ["P", 0.375, 0.375, 0.136], ["P", 0.125, 0.625, 0.136], ["P", 0.375, 0.875, 0.136], ["P", 0.625, 0.125, 0.136], ["P", 0.875, 0.375, 0.136], ["P", 0.625, 0.625, 0.136], ["P", 0.875, 0.875, 0.136], ["In", 0.0007, 0.9975, 0.0914], ["In", 0.2395, 0.2591, 0.0921], ["In", 0.9963, 0.4972, 0.0873], ["In", 0.2488, 0.7521, 0.0925], ["In", 0.4998, 0.9998, 0.093], ["In", 0.7529, 0.2521, 0.0885], ["In", 0.5026, 0.4961, 0.0922], ["In", 0.7603, 0.7404, 0.0911], ["P", 0.1133, 0.3635, 0.0404], ["P", 0.3673, 0.1271, 0.0537], ["P", 0.1227, 0.8676, 0.0449], ["P", 0.3747, 0.6253, 0.05], ["P", 0.6189, 0.3749, 0.045], ["P", 0.8937, 0.1301, 0.0455], ["P", 0.6308, 0.871, 0.0511], ["P", 0.869, 0.6179, 0.0381], ["In", 0.0271, 0.2142, 0.9842], ["In", 0.2461, 0.0066, 0.0091], ["In", 0.0062, 0.7415, 0.9966], ["In", 0.2493, 0.5005, 0.0075], ["In", 0.4761, 0.2527, 0.006], ["In", 0.7356, 0.0244, 0.0135], ["In", 0.5266, 0.7269, 0.0106], ["In", 0.739, 0.4843, 0.9923], ["Al", 0.2818, 0.1079, 0.5987], ["O", 0.3831, 0.9554, 0.8069], ["Hf", 0.9785, 0.3784, 0.5529], ["Hf", 0.3592, 0.3862, 0.9187], ["O", 0.3034, 0.0244, 0.8881], ["Al", 0.3035, 0.1238, 0.9315], ["O", 0.6114, 0.5242, 0.7083], ["O", 0.0727, 0.0624, 0.6909], ["O", 0.0986, 0.6606, 0.5772], ["Hf", 0.844, 0.3295, 0.7105], ["Hf", 0.5362, 0.6608, 0.743], ["Hf", 0.5356, 0.228, 0.6209], ["Hf", 0.5882, 0.0941, 0.9329], ["O", 0.2055, 0.4517, 0.9033], ["Al", 0.4202, 0.7197, 0.5705], ["O", 0.1369, 0.6091, 0.6886], ["O", 0.5188, 0.2571, 0.6833], ["O", 0.4431, 0.2014, 0.938], ["O", 0.3341, 0.6418, 0.604], ["Hf", 0.0973, 0.2305, 0.711], ["O", 0.4868, 0.4681, 0.8865], ["O", 0.5387, 0.2466, 0.5545], ["O", 0.4733, 0.775, 0.9534], ["O", 0.5982, 0.1234, 0.9933], ["Hf", 0.1295, 0.1371, 0.525], ["Al", 0.5282, 0.4697, 0.8282], ["O", 0.1311, 0.0887, 0.4662], ["O", 0.3611, 0.2379, 0.6049], ["Al", 0.7562, 0.5419, 0.8822], ["O", 0.7107, 0.8882, 0.5684], ["O", 0.2195, 0.7085, 0.7779], ["O", 0.704, 0.2705, 0.6154], ["O", 0.2375, 0.787, 0.921], ["O", 0.1568, 0.9552, 0.8008], ["O", 0.1098, 0.1496, 0.8534], ["O", 0.0051, 0.3164, 0.9258], ["O", 0.9124, 0.8199, 0.5781], ["O", 0.3098, 0.0297, 0.6418], ["O", 0.3288, 0.2087, 0.8124], ["Al", 0.8028, 0.1819, 0.5911], ["O", 0.1595, 0.3935, 0.8262], ["Hf", 0.0133, 0.1289, 0.6293], ["O", 0.1133, 0.4403, 0.581], ["Hf", 0.2009, 0.9358, 0.6688], ["O", 0.8273, 0.4372, 0.5724], ["O", 0.6564, 0.6583, 0.8887], ["Hf", 0.7587, 0.6127, 0.6933], ["Hf", 0.0591, 0.6666, 0.7355], ["O", 0.1218, 0.2766, 0.654], ["Hf", 0.2211, 0.5669, 0.8119], ["Hf", 0.5089, 0.6224, 0.9208], ["Hf", 0.8307, 0.2912, 0.93], ["O", 0.3172, 0.4339, 0.565], ["Hf", 0.5452, 0.2329, 0.7443], ["O", 0.8921, 0.5799, 0.8708], ["O", 0.677, 0.7309, 0.7236], ["O", 0.7888, 0.1806, 0.8264], ["O", 0.7126, 0.3252, 0.5035], ["O", 0.0382, 0.1719, 0.7692], ["O", 0.8664, 0.0562, 0.6097], ["O", 0.4124, 0.6085, 0.7011], ["O", 0.7921, 0.4421, 0.6707], ["O", 0.6432, 0.8892, 0.8123], ["O", 0.273, 0.2425, 0.5046], ["O", 0.4535, 0.7471, 0.8775], ["Hf", 0.8316, 0.9021, 0.823], ["Al", 0.9827, 0.652, 0.8407], ["Hf", 0.2956, 0.856, 0.7606], ["O", 0.5426, 0.4169, 0.6291], ["Hf", 0.0187, 0.4087, 0.7863], ["Hf", 0.2756, 0.6619, 0.6626], ["O", 0.0333, 0.2682, 0.5138], ["O", 0.2941, 0.8027, 0.6998], ["O", 0.2622, 0.2487, 0.9023], ["O", 0.3536, 0.6695, 0.5255], ["Al", 0.3063, 0.918, 0.5306], ["O", 0.9177, 0.2084, 0.6808], ["O", 0.9196, 0.0053, 0.8621], ["O", 0.9275, 0.7745, 0.8192], ["O", 0.5379, 0.955, 0.8964], ["Hf", 0.7306, 0.7161, 0.5764], ["O", 0.1806, 0.8398, 0.5311], ["Hf", 0.2201, 0.5791, 0.5511], ["O", 0.3663, 0.8936, 0.4825], ["O", 0.1823, 0.1286, 0.968], ["O", 0.8312, 0.3198, 0.9873], ["O", 0.7197, 0.9813, 0.9511], ["O", 0.349, 0.5703, 0.9386], ["O", 0.4336, 0.3749, 0.7406], ["Hf", 0.2292, 0.3549, 0.6154], ["Hf", 0.399, 0.3245, 0.5308], ["O", 0.8613, 0.9052, 0.4887], ["O", 0.2453, 0.2495, 0.7334], ["O", 0.9085, 0.0018, 0.7819], ["O", 0.71, 0.2632, 0.7434], ["O", 0.5542, 0.063, 0.6164], ["O", 0.7643, 0.4551, 0.9272], ["Hf", 0.0839, 0.8256, 0.582], ["O", 0.188, 0.4761, 0.761], ["O", 0.544, 0.0279, 0.5254], ["Hf", 0.7066, 0.4543, 0.614], ["Al", 0.6329, 0.1737, 0.52], ["O", 0.3635, 0.9951, 0.9608], ["O", 0.3932, 0.869, 0.571], ["O", 0.4529, 0.414, 0.488], ["Hf", 0.7333, 0.326, 0.8071], ["O", 0.0552, 0.8333, 0.7282], ["Hf", 0.859, 0.9629, 0.5485], ["O", 0.6882, 0.4526, 0.8457], ["O", 0.562, 0.7509, 0.5827], ["O", 0.9186, 0.4737, 0.5031], ["Hf", 0.2597, 0.067, 0.831], ["Hf", 0.6089, 0.8213, 0.868], ["O", 0.6935, 0.2023, 0.9115], ["Hf", 0.302, 0.3449, 0.7781], ["O", 0.553, 0.5917, 0.7967], ["O", 0.1272, 0.6403, 0.8608], ["O", 0.7911, 0.6776, 0.5222], ["O", 0.1529, 0.1848, 0.5891], ["O", 0.5616, 0.3293, 0.8015], ["O", 0.5963, 0.5933, 0.9739], ["O", 0.9508, 0.8553, 0.9537], ["O", 0.3074, 0.4521, 0.6565], ["O", 0.0895, 0.9763, 0.6197], ["O", 0.7509, 0.6314, 0.6318], ["Hf", 0.3761, 0.8757, 0.9156], ["Hf", 0.9538, 0.1404, 0.8232], ["O", 0.4685, 0.8204, 0.757], ["O", 0.7676, 0.8667, 0.8812], ["Hf", 0.061, 0.9886, 0.7507], ["O", 0.1603, 0.5904, 0.4919], ["O", 0.7565, 0.1196, 0.5448], ["O", 0.0092, 0.3722, 0.7259], ["O", 0.2807, 0.0533, 0.549], ["O", 0.9631, 0.3147, 0.8373], ["O", 0.5437, 0.0747, 0.7601], ["O", 0.9093, 0.1236, 0.9431], ["O", 0.1833, 0.7925, 0.6341], ["O", 0.9051, 0.6257, 0.7203], ["O", 0.6086, 0.1487, 0.4675], ["Hf", 0.5512, 0.9406, 0.5757], ["Al", 0.5213, 0.9447, 0.7829], ["Hf", 0.463, 0.4452, 0.6839], ["O", 0.1215, 0.6145, 0.9734], ["O", 0.2333, 0.9883, 0.7305], ["Hf", 0.1953, 0.6269, 0.9192], ["O", 0.6528, 0.5499, 0.5648], ["O", 0.0267, 0.5779, 0.7947], ["O", 0.3622, 0.3788, 0.9796], ["O", 0.9341, 0.2528, 0.5924], ["Hf", 0.7463, 0.4941, 0.5151], ["O", 0.0171, 0.0184, 0.541], ["Hf", 0.1135, 0.3102, 0.8788], ["O", 0.8477, 0.4068, 0.7722], ["O", 0.3672, 0.4819, 0.8177], ["O", 0.6643, 0.5766, 0.47], ["Hf", 0.8696, 0.9676, 0.9223]]}, "structure_after_r2scan": {"lattice_angstrom": [[11.81, 0.0, 0.0], [0.0, 11.81, 0.0], [0.0, 0.0, 32.564]], "sites_fractional": [["In", 0.9935, 0.9887, 0.4561], ["In", 0.2411, 0.2303, 0.438], ["In", 0.0325, 0.5244, 0.4549], ["In", 0.2677, 0.741, 0.4669], ["In", 0.4999, 0.997, 0.4568], ["In", 0.7302, 0.2548, 0.4458], ["In", 0.5253, 0.5182, 0.4426], ["In", 0.7677, 0.7533, 0.4615], ["P", 0.1239, 0.3815, 0.4063], ["P", 0.385, 0.1128, 0.4037], ["P", 0.1281, 0.8595, 0.4148], ["P", 0.3756, 0.6353, 0.4089], ["P", 0.6267, 0.3801, 0.3972], ["P", 0.8751, 0.1268, 0.411], ["P", 0.6312, 0.8699, 0.414], ["P", 0.8885, 0.6335, 0.4106], ["In", 0.9965, 0.2489, 0.3631], ["In", 0.2426, 0.9894, 0.3653], ["In", 0.0063, 0.7546, 0.3633], ["In", 0.2553, 0.5054, 0.3629], ["In", 0.4983, 0.2474, 0.36], ["In", 0.7492, 0.9999, 0.3656], ["In", 0.5045, 0.756, 0.364], ["In", 0.763, 0.5113, 0.3625], ["P", 0.125, 0.125, 0.3173], ["P", 0.375, 0.375, 0.3173], ["P", 0.125, 0.625, 0.3173], ["P", 0.375, 0.875, 0.3173], ["P", 0.625, 0.125, 0.3173], ["P", 0.875, 0.375, 0.3173], ["P", 0.625, 0.625, 0.3173], ["P", 0.875, 0.875, 0.3173], ["In", 0.0, 0.0, 0.272], ["In", 0.25, 0.25, 0.272], ["In", 0.0, 0.5, 0.272], ["In", 0.25, 0.75, 0.272], ["In", 0.5, 0.0, 0.272], ["In", 0.75, 0.25, 0.272], ["In", 0.5, 0.5, 0.272], ["In", 0.75, 0.75, 0.272], ["P", 0.125, 0.375, 0.2267], ["P", 0.375, 0.125, 0.2267], ["P", 0.125, 0.875, 0.2267], ["P", 0.375, 0.625, 0.2267], ["P", 0.625, 0.375, 0.2267], ["P", 0.875, 0.125, 0.2267], ["P", 0.625, 0.875, 0.2267], ["P", 0.875, 0.625, 0.2267], ["In", 0.0, 0.25, 0.1813], ["In", 0.25, 0.0, 0.1813], ["In", 0.0, 0.75, 0.1813], ["In", 0.25, 0.5, 0.1813], ["In", 0.5, 0.25, 0.1813], ["In", 0.75, 0.0, 0.1813], ["In", 0.5, 0.75, 0.1813], ["In", 0.75, 0.5, 0.1813], ["P", 0.125, 0.125, 0.136], ["P", 0.375, 0.375, 0.136], ["P", 0.125, 0.625, 0.136], ["P", 0.375, 0.875, 0.136], ["P", 0.625, 0.125, 0.136], ["P", 0.875, 0.375, 0.136], ["P", 0.625, 0.625, 0.136], ["P", 0.875, 0.875, 0.136], ["In", 0.9979, 0.0001, 0.0909], ["In", 0.2376, 0.2608, 0.0917], ["In", 0.9942, 0.4993, 0.0867], ["In", 0.2463, 0.7544, 0.0922], ["In", 0.498, 0.0012, 0.0927], ["In", 0.7511, 0.2538, 0.0881], ["In", 0.5005, 0.4985, 0.0917], ["In", 0.7567, 0.7438, 0.0906], ["P", 0.1108, 0.3656, 0.039], ["P", 0.3661, 0.1299, 0.0525], ["P", 0.121, 0.8711, 0.0437], ["P", 0.3721, 0.6282, 0.0488], ["P", 0.6168, 0.3775, 0.0434], ["P", 0.8908, 0.1323, 0.0438], ["P", 0.6278, 0.8743, 0.0491], ["P", 0.8657, 0.6206, 0.037], ["In", 0.0209, 0.2198, 0.9824], ["In", 0.2412, 0.0139, 0.0075], ["In", 0.002, 0.7465, 0.9959], ["In", 0.2469, 0.5035, 0.0065], ["In", 0.4715, 0.2572, 0.0043], ["In", 0.7302, 0.0298, 0.0113], ["In", 0.5221, 0.7302, 0.0087], ["In", 0.7356, 0.4881, 0.9906], ["Al", 0.2813, 0.1107, 0.5957], ["O", 0.3788, 0.9585, 0.8038], ["Hf", 0.9818, 0.3892, 0.5519], ["Hf", 0.3547, 0.3898, 0.9162], ["O", 0.2988, 0.0298, 0.8847], ["Al", 0.2982, 0.1284, 0.9288], ["O", 0.6115, 0.5268, 0.7066], ["O", 0.0666, 0.0591, 0.6874], ["O", 0.098, 0.6604, 0.5723], ["Hf", 0.8361, 0.3274, 0.7088], ["Hf", 0.537, 0.6643, 0.7409], ["Hf", 0.5363, 0.2307, 0.6202], ["Hf", 0.5844, 0.1009, 0.9303], ["O", 0.2036, 0.4585, 0.8966], ["Al", 0.4196, 0.7211, 0.5686], ["O", 0.1386, 0.6095, 0.6839], ["O", 0.5175, 0.2605, 0.6819], ["O", 0.4381, 0.2065, 0.9344], ["O", 0.3311, 0.6433, 0.6009], ["Hf", 0.088, 0.2292, 0.7084], ["O", 0.4801, 0.4725, 0.8835], ["O", 0.5385, 0.2415, 0.5527], ["O", 0.4671, 0.7796, 0.9514], ["O", 0.5944, 0.1305, 0.9903], ["Hf", 0.134, 0.1508, 0.5208], ["Al", 0.5216, 0.4731, 0.8262], ["O", 0.1372, 0.1007, 0.4622], ["O", 0.3621, 0.2394, 0.6037], ["Al", 0.7473, 0.5449, 0.8808], ["O", 0.7082, 0.8914, 0.5671], ["O", 0.2202, 0.7106, 0.7773], ["O", 0.7045, 0.2741, 0.6123], ["O", 0.2326, 0.7903, 0.9186], ["O", 0.155, 0.9568, 0.7975], ["O", 0.1075, 0.1552, 0.849], ["O", 0.0011, 0.3221, 0.9216], ["O", 0.915, 0.828, 0.5765], ["O", 0.3097, 0.0302, 0.6383], ["O", 0.3236, 0.2108, 0.8051], ["Al", 0.8019, 0.1871, 0.5868], ["O", 0.1543, 0.3937, 0.8206], ["Hf", 0.013, 0.1323, 0.6257], ["O", 0.1146, 0.4459, 0.5821], ["Hf", 0.1993, 0.9387, 0.6658], ["O", 0.8298, 0.4453, 0.5723], ["O", 0.6491, 0.6619, 0.8865], ["Hf", 0.7632, 0.6129, 0.6932], ["Hf", 0.0687, 0.6591, 0.7336], ["O", 0.1186, 0.2747, 0.6512], ["Hf", 0.2124, 0.5718, 0.8126], ["Hf", 0.502, 0.6279, 0.9191], ["Hf", 0.828, 0.2955, 0.928], ["O", 0.3151, 0.4323, 0.5628], ["Hf", 0.5362, 0.2348, 0.7436], ["O", 0.883, 0.5822, 0.869], ["O", 0.6811, 0.7315, 0.7231], ["O", 0.7856, 0.1824, 0.8212], ["O", 0.7299, 0.3488, 0.4987], ["O", 0.0364, 0.1638, 0.7655], ["O", 0.8671, 0.0608, 0.605], ["O", 0.4152, 0.6136, 0.6979], ["O", 0.7909, 0.443, 0.6697], ["O", 0.6365, 0.8921, 0.8107], ["O", 0.2832, 0.2469, 0.5005], ["O", 0.4474, 0.7531, 0.8756], ["Hf", 0.8239, 0.9073, 0.8215], ["Al", 0.9743, 0.6582, 0.8405], ["Hf", 0.2916, 0.8584, 0.7577], ["O", 0.543, 0.4184, 0.6269], ["Hf", 0.0075, 0.4183, 0.7839], ["Hf", 0.2779, 0.6638, 0.6604], ["O", 0.0507, 0.291, 0.5108], ["O", 0.2939, 0.8064, 0.6968], ["O", 0.2562, 0.2535, 0.8994], ["O", 0.3559, 0.6727, 0.523], ["Al", 0.3051, 0.922, 0.5283], ["O", 0.9123, 0.2107, 0.6772], ["O", 0.9145, 0.0108, 0.8599], ["O", 0.9186, 0.78, 0.8192], ["O", 0.5323, 0.9612, 0.8947], ["Hf", 0.7303, 0.7207, 0.5768], ["O", 0.1764, 0.8491, 0.5294], ["Hf", 0.2238, 0.5788, 0.5486], ["O", 0.3631, 0.8958, 0.4798], ["O", 0.1775, 0.1343, 0.9654], ["O", 0.8327, 0.3241, 0.9851], ["O", 0.7163, 0.9881, 0.9487], ["O", 0.3429, 0.5722, 0.9367], ["O", 0.4272, 0.3791, 0.7381], ["Hf", 0.23, 0.357, 0.6146], ["Hf", 0.4044, 0.3282, 0.5289], ["O", 0.8525, 0.9049, 0.487], ["O", 0.2338, 0.2673, 0.7287], ["O", 0.9053, 0.9997, 0.7795], ["O", 0.701, 0.2648, 0.7416], ["O", 0.5578, 0.0661, 0.6153], ["O", 0.7563, 0.458, 0.9254], ["Hf", 0.0855, 0.8226, 0.5803], ["O", 0.174, 0.4937, 0.7582], ["O", 0.5383, 0.0143, 0.5251], ["Hf", 0.7072, 0.459, 0.6129], ["Al", 0.6158, 0.1461, 0.5215], ["O", 0.3565, 0.0008, 0.9583], ["O", 0.3901, 0.8695, 0.5687], ["O", 0.461, 0.4234, 0.4887], ["Hf", 0.7266, 0.3291, 0.8049], ["O", 0.062, 0.8276, 0.7266], ["Hf", 0.8567, 0.9659, 0.5464], ["O", 0.6816, 0.4556, 0.8437], ["O", 0.5591, 0.7537, 0.5844], ["O", 0.9272, 0.4922, 0.5043], ["Hf", 0.2557, 0.0708, 0.8274], ["Hf", 0.6033, 0.8271, 0.8669], ["O", 0.6904, 0.2078, 0.9082], ["Hf", 0.2925, 0.3534, 0.7747], ["O", 0.5492, 0.5931, 0.7942], ["O", 0.1177, 0.648, 0.8604], ["O", 0.7912, 0.6888, 0.5225], ["O", 0.1535, 0.1883, 0.5857], ["O", 0.5542, 0.3319, 0.7997], ["O", 0.5911, 0.5973, 0.9713], ["O", 0.9463, 0.8582, 0.9516], ["O", 0.31, 0.4559, 0.6542], ["O", 0.0911, 0.9819, 0.6143], ["O", 0.7529, 0.6363, 0.6322], ["Hf", 0.3698, 0.8814, 0.9136], ["Hf", 0.9508, 0.1414, 0.8198], ["O", 0.4655, 0.823, 0.7537], ["O", 0.7614, 0.8733, 0.88], ["Hf", 0.0564, 0.9848, 0.7477], ["O", 0.1674, 0.5919, 0.4889], ["O", 0.7515, 0.1208, 0.5418], ["O", 0.0005, 0.3686, 0.7249], ["O", 0.2819, 0.0591, 0.5455], ["O", 0.9582, 0.3181, 0.8333], ["O", 0.538, 0.0752, 0.757], ["O", 0.9059, 0.1291, 0.9403], ["O", 0.1822, 0.7942, 0.6319], ["O", 0.913, 0.6211, 0.7184], ["O", 0.6018, 0.15, 0.4685], ["Hf", 0.5482, 0.9366, 0.5779], ["Al", 0.5167, 0.946, 0.7805], ["Hf", 0.4646, 0.4483, 0.6822], ["O", 0.1156, 0.6175, 0.9718], ["O", 0.2299, 0.9923, 0.7273], ["Hf", 0.1895, 0.6307, 0.9183], ["O", 0.6543, 0.5575, 0.5645], ["O", 0.0188, 0.5848, 0.795], ["O", 0.3562, 0.3817, 0.9771], ["O", 0.9351, 0.2539, 0.5867], ["Hf", 0.7533, 0.5077, 0.5143], ["O", 0.0049, 0.0374, 0.5273], ["Hf", 0.1096, 0.3154, 0.8751], ["O", 0.8371, 0.4128, 0.7693], ["O", 0.3599, 0.4875, 0.8144], ["O", 0.6679, 0.5898, 0.4686], ["Hf", 0.8664, 0.9717, 0.9206]]}, "definitions": "The barrier for holes is the channel's valence edge less the insulator's, and that for electrons is the insulator's conduction edge less the channel's. By our own rule, the glass's valence edge passes over one filled level for every 20 anions, which in oxides usually puts it 0.2 to 0.7 eV under the highest, and with nitrogen can put it further. Its conduction edge passes over up to as many empty levels that are spread over fewer than ten atoms.", "run_times": ["r²SCAN and HSE06 on the channel's crystal in our DFT code (8 atoms): 28 s on 16 vCPUs (AMD EPYC).", "melt, quench and vibrations of the glass with PET-MAD, 6 runs (116 atoms): 1,861 to 2,797 s each on 4 vCPUs (AMD EPYC).", "r²SCAN relaxation of the glass in our DFT code, 6 runs (116 atoms): 190 to 754 s each on 16 vCPUs (AMD EPYC, Intel Xeon).", "levels of the glass in our DFT code, once with HSE06 and twice with dielectric-dependent PBE0, 6 runs (116 atoms): 586 to 992 s each on 16 vCPUs (AMD EPYC, Intel Xeon).", "melt and quench of the insulator on the channel with PET-MAD, 10 runs (245 atoms): 903 to 2,531 s each on 16 vCPUs (AMD EPYC, Intel Xeon).", "r²SCAN relaxation of the stack in our DFT code, 10 runs (245 atoms): 271 to 1,148 s each on 16 vCPUs (AMD EPYC, Intel Xeon)."]}